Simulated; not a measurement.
{"formula": "Tl2IrF6", "space_group": "P-3m1", "property": "relaxed structure and formation energy", "method": {"name": "r²SCAN", "program": "The DFT code, and the DFT code for spin–orbit coupling, in r²SCAN's locally collinear form", "known_error": "On oxides and halides in our tests, it missed measured formation enthalpies by 0.07 eV per atom and volumes by 1% on average. Its competing phases and elements may have used any of our builds. Put on one zero, their energies agreed within 0.13 meV per atom in nine of ten, but about one magnetic run in fifty ended in another state."}, "notes": ["A learned potential took the relaxation's first steps, and DFT finished it. No distortion of lower symmetry was looked for, except any that an order of spins or orbitals brings, so the crystal may be unstable against one.", "The values with spin–orbit coupling rest on a further run, with no atom moved and the spins started along c. All the others leave it out.", "The hull is built from a list of measured and predicted phases of these elements, in the same method. Most of those were relaxed by a learned potential and then loosely by DFT, which in a few left the potential's cell as it was.", "In our tests the cohesive energies of 22 transition metals missed by 0.4 eV per atom on average, and a compound carries its elements' errors in proportion.", "Without spin–orbit coupling, which lowers free atoms of Tl, Pb, Bi and Po, the cohesive energy is too high.", "The formation energy is relative to hcp Tl, fcc Ir and F₂ molecules.", "Our list of phases has no other structure of this formula, so none was compared.", "Its gap is called direct or indirect in the zone of the magnetic cell, which is twice as large as the crystal's primitive cell and folds its bands.", "Its two gaps alone don't show whether spin–orbit coupling has inverted the bands.", "The magnetic orders were compared without spin–orbit coupling, which is strong on Ir, and can change which is lowest.", "r²SCAN can choose the wrong magnetic order, or give one to a crystal that really has none."], "caution": "Some of these results are doubtful; see the notes after them.", "structure": {"cell": {"a": 5.969, "c": 4.771}, "sites": [["Tl", "2d", "1/3", "2/3", 0.2916], ["Ir", "1a", 0, 0, 0], ["F", "6i", 0.1577, 0.8423, 0.7758]], "relaxed_in": "r²SCAN", "before_relaxation": {"source": "a calculated one, made by putting other elements into a structure from the Materials Project or the Crystallography Open Database and relaxing it with the learned potential PET-OMat", "space_group": "P-3m1", "cell": {"a": 6.082, "c": 4.972}, "sites": [["Tl", "2d", "1/3", "2/3", 0.2882], ["Ir", "1a", 0, 0, 0], ["F", "6i", 0.1569, 0.8431, 0.7831]]}}, "values": {"formation_energy_eV_per_atom": -1.897, "energy_above_hull_meV_per_atom": 0, "cohesive_energy_eV_per_atom": 3.74, "band_gap_eV": 0.54, "gap_is_direct": false, "least_direct_gap_eV": 0.6, "density_g_per_cm3": 8.07, "volume_Å3_per_atom": 16.36, "magnetic_order": "antiferromagnetic", "kind_of_order_is_decided_in_this_method": true, "net_moment_μB_per_formula_unit": 0.0, "formation_energy_with_spin_orbit_eV_per_atom": -1.891, "band_gap_with_spin_orbit_eV": 0.75, "dimensions_of_bonding": 3, "is_polar": false, "nearest_neighbours_Å": {"Ir–F": 1.95, "Tl–F": 2.94}, "neighbours": {"Tl": "12 F (3 at 2.94, 6 at 3.00 and 3 at 3.06 Å) [TlF₁₂ anticuboctahedron]", "Ir": "6 F at 1.95 Å [IrF₆ octahedron]", "F": "1 Ir at 1.95 Å and 4 Tl (1 at 2.94, 2 at 3.00 and 1 at 3.06 Å)"}, "shortest_distances_of_other_pairs_Å": {"Tl–Ir": 3.72, "Tl–Tl": 3.98}, "lowest_mixture_of_other_formulas": [{"formula": "Tl3IrF7", "space_group": "Cm", "share_of_atoms": 0.667, "formation_energy_eV_per_atom": -1.871, "structure_is_from": "Alexandria"}, {"formula": "TlIrF6", "space_group": "R-3", "share_of_atoms": 0.323, "formation_energy_eV_per_atom": -1.838, "structure_is_by_analogy": true}, {"formula": "Ir", "share_of_atoms": 0.01}], "energy_above_that_mixture_meV_per_atom": -56}, "notes_on_the_results": {"notes": ["Through its 12 F, Tl shares faces with 8 Tl and 3 Ir, and corners with 6 Tl and 3 Ir. Through its 6 F, Ir shares faces with 6 Tl, and corners with 6 Tl.", "The relaxed crystal is itself among the listed phases, one from OQMD.", "Without a U, the gap in r²SCAN of a compound with moments on an open d shell can be several times too narrow.", "Spin–orbit coupling takes its largest spin moment from 0.52 to 0.06 μB.", "The two runs' gaps are 0.75 eV with the coupling and 0.56 eV without it. The gap with the coupling is given as it stands, so its difference from the ground state's own gap includes the change of PAW data.", "With spin–orbit coupling, Ir's spin density can point many ways within each atom, and r²SCAN has no unique form for that. The run with it takes the locally collinear form, which follows the spin's direction at each point. The gap and Ir's spin can depend strongly on that choice, and on the code. The projected form, which is the DFT code's default and takes only the spin along one axis, tends to give narrower gaps, and the multicollinear form wider ones. None is known to be the most accurate. We haven't tested this form's energies or densities of states against another code."]}, "run_times": {"relaxation_and_ground_state": ["The learned potential PET-MAD, first guess at the structure, which DFT may not use (9 atoms): 12 s on 4 vCPUs (Intel Xeon).", "r²SCAN single point, 8 runs: from 6 s (18 atoms, 75 k-points, spin-polarised, light settings) to 37 s (18 atoms, 72 k-points, spin-polarised, light settings) on 4 vCPUs, summing to 2.2 min.", "r²SCAN relaxation, 2 runs (spin-polarised): 10 s (9 atoms, 150 k-points, 7 steps) and 10 s (18 atoms, 192 k-points, 2 steps) on 16 vCPUs.", "r²SCAN relaxation (9 atoms, 384 k-points, spin-polarised, 2 steps): 25 s on 4 vCPUs (Intel Xeon 6975P-C).", "r²SCAN single point with band energies, 2 runs (18 atoms, 192 k-points, spin-polarised): 1.9 min (bands at 38 k-points) and 2.5 min (bands at 112 k-points) on 4 vCPUs (Intel Xeon).", "r²SCAN single point with band energies (18 atoms, 45 k-points, bands at 13 k-points, spin-polarised): 27 s on 16 vCPUs (Intel Xeon).", "r²SCAN+SOC single point with band energies (18 atoms, 45 k-points, bands at 13 k-points, with a search for the band edges over many further k-points): 72 s on 16 vCPUs (Intel Xeon).", "Together these used 60 vCPU-minutes."]}}